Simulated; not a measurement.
{"formula": "Ti2Pd2GaBi", "space_group": "I-42d", "property": "orbital make-up of the electronic states", "method": {"name": "r²SCAN, with Löwdin's projections of the states", "program": "our DFT code", "known_error": "In our tests on 61 crystals, our DFT code and VASP agreed within 0.05 eV on a centre and 1 point on a share nine times in ten, but another choice of orbitals often changes a share by 10 to 60% of itself, and typically moves a centre by 0.1 eV, or by 0.3 for an early metal's d and 0.7 for a metal's p."}, "notes": ["Our DFT code projects the states on free atoms' orbitals, made orthogonal by Löwdin's method, and our own script averages over energy, so counts and shares are approximate.", "A shell's centre is the mean energy of the middle 80% of its filled states, over all its element's atoms, and its marks are the means around their 10% and 90% points. Its count includes its share of the bonds, so a formally empty shell has one too.", "Energies are from the valence-band top, and states are counted down to −12 eV, or −17 for Ti 3d, Ga 4s, Ga 4p, Bi 6s and Bi 6p. A shell may have gaps between its marks, so its centre is a mean and needn't be a level. Weight in a distant band can pull a mark far out, and the centre too.", "The shares of the highest filled and the lowest empty state are means over any states that are degenerate with them. Those within 0.3 eV can differ, since a flatter band nearby can outweigh that state.", "The rest of the states lies in shells that aren't named, such as most elements' outer s, or in no orbital, as between the atoms. Most metals' empty p shells aren't projected on, so their neighbours' counts and shares take in part of that weight.", "These states are calculated without spin–orbit coupling, which would split Bi 6p.", "The remaining notes are on the crystal's structure and ground state.", "Without spin–orbit coupling, the gap in r²SCAN of a compound of Pb, Bi or Po can be far wider than the real one, as it is in PbTe and Bi₂Te₃."], "structure": {"cell": {"a": 6.145, "c": 12.204}, "sites": [["Ti", "8c", 0, 0, 0.2426], ["Pd", "8d", 0.2318, 0.25, 0.125], ["Ga", "4a", 0, 0, 0], ["Bi", "4b", 0, 0, 0.5]], "relaxed_in": "r²SCAN", "starting_structure": "a calculated one from the Open Quantum Materials Database"}, "values": {"filled_shells": {"Ti 3d": {"electrons_per_atom": 2.8, "centre_eV": -1.6, "lower_mark_eV": -4.7, "upper_mark_eV": -0.3}, "Pd 4d": {"electrons_per_atom": 9.2, "centre_eV": -4.02, "lower_mark_eV": -5.1, "upper_mark_eV": -2.9}, "Ga 4s": {"electrons_per_atom": 1.3, "centre_eV": -6.28, "lower_mark_eV": -7.5, "upper_mark_eV": -2.3}, "Ga 4p": {"electrons_per_atom": 2.6, "centre_eV": -2.08, "lower_mark_eV": -4.8, "upper_mark_eV": -0.4}, "Bi 6s": {"electrons_per_atom": 1.7, "centre_eV": -11.66, "lower_mark_eV": -12.1, "upper_mark_eV": -6.6}, "Bi 6p": {"electrons_per_atom": 3.7, "centre_eV": -3.3, "lower_mark_eV": -5.4, "upper_mark_eV": -0.9}}, "shares_within_0.3_eV_of_the_valence_band_top_percent": {"Ti 3d": 74, "Ga 4p": 15, "Pd 4d": 3, "Bi 6p": 2, "the rest": 5}, "shares_within_0.3_eV_of_the_conduction_band_bottom_percent": {"Ti 3d": 69, "Pd 4d": 14, "Ga 4p": 9, "Bi 6p": 4, "the rest": 3}, "shares_of_the_highest_filled_state_percent": {"Ti 3d": 91, "Ga 4p": 2, "Bi 6p": 1, "Pd 4d": 1, "the rest": 5}, "shares_of_the_lowest_empty_state_percent": {"Ti 3d": 62, "Pd 4d": 16, "Ga 4p": 13, "Bi 6p": 4, "the rest": 5}}, "ground_state": {"method": "r²SCAN", "program": "our DFT code", "energy_above_hull_meV_per_atom": 36, "magnetic_order": "none"}, "run_times": {"this_property": ["Our DFT code, r²SCAN single point with density of states (12 atoms, 6×6×6 k-mesh, 10×10×10 k-mesh for the density of states): 37 s on 16 vCPUs (AMD EPYC)."]}}